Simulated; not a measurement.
{"material": "amorphous SiO₂/largely crystalline HfO₂ with an oxide layer of 50% Ge and 50% In", "family": "dipole layers between amorphous silica and largely crystalline hafnia", "design": {"dopant": "In", "codopant": "Ge", "share": 50}, "added_cations_1e14_per_cm2": {"Ge": 3.63, "In": 3.63}, "method": "Learned potentials made this structure. NEP89 quenched the two films, and PET-MAD relaxed them, and then, with every mass set to 25 u, melted the middle of the stack at 5000 K, held it at 3200 K for 4.5 ps, cooled it to 1400 K in 9 ps and then to 100 K, and relaxed it. r²SCAN at 500 eV (PAW, Γ point, dipole correction) then relaxed it for up to 12 steps, towards 0.12 eV/Å. Atoms tagged 0 stayed where the potentials put them, and those tagged 2 moved as one body. The undoped stacks' and crystalline oxides' values were calculated beforehand in the DFT code, with the same PAW files. A threshold shift is the vacuum step of a blank, which is the same stack with a layer of HfO₂, less this stack's.", "check_against_measurements": "This method missed its check: for six elements, differences between mean shifts were 0.32 V off, where 0.25 was allowed and predicting no change gives 0.44. That supports a large change's direction, and not its size. The other quantities are unchecked. No measured shift was compared for Ge. No measured shift was compared for In.", "limits": "There is no silicon channel, gate metal or fixed charge, and the layer was put at the interface by hand. The potentials have no explicit long-range electrostatics. PET-MAD's energies favour large dipoles more than r²SCAN's do, so it probably exaggerates differences between layers. The slab's free faces can set its gap. The melt's height is fixed by an assumed volume for each oxide, which the added thickness mostly repeats.", "note": "This is one small glass. Its step scatters from glass to glass by 0.6 to 1.2 V, depending on the layer, so only the mean of many is a prediction. A state's shares are as the DFT code divides it among the atoms, and another division would give other shares.", "zero_of_the_shifts": "The blank only adds HfO₂ to HfO₂, which should shift nothing, yet its vacuum step lies 0.26 ± 0.05 V from that of the stack with no layer, for an unknown cause. So the zero of these shifts is unsure by about that much, and those from the blank were mostly more negative than the measured ones. This layer's mean shift is negative from the blank and positive from the stack with no layer, so the calculation doesn't show which way it moves a threshold.", "threshold_shift_of_all_cells_V": {"mean": -0.031, "standard_error": 0.067, "cells": 126, "mean_from_the_stack_with_no_layer": 0.234}, "r2SCAN": {"vacuum_step_hafnia_less_silica_eV": -2.26, "slab_gap_eV": 3.319, "highest_filled_state_shares": {"Si": 0.04, "O": 0.96, "Hf": 0.0, "Ge": 0.0, "In": 0.01}, "lowest_empty_state_shares": {"Si": 0.05, "O": 0.55, "Hf": 0.04, "Ge": 0.05, "In": 0.32}, "threshold_shift_V": 0.634, "largest_force_left_eV_per_angstrom": 0.112, "dopants": {"Ge": {"effective_coordination_number": 4.12, "oxygen_bond_angstrom": 1.776, "share_of_its_oxygens_on_Si": 0.38, "share_of_its_oxygens_on_Hf": 0.44}, "In": {"effective_coordination_number": 3.98, "oxygen_bond_angstrom": 2.068, "share_of_its_oxygens_on_Si": 0.5, "share_of_its_oxygens_on_Hf": 0.5}}, "Si_O_Si_bridges": 40, "oxygens_on_one_Si": 16, "O_O_bonds": 0}, "structure_from_the_learned_potentials": {"cell_angstrom": [10.5, 10.5, 29.0], "elements": "Si Si O O Si O O Si O Si Si Si O O O O Si Si O O O O Si O O O O O Si O Si O O O O O Si O Si O Si O O O O O O O O O Si O Si Si Si Si O Si O O O O O Si Si O O O O O O Si O O O O O O Hf O O O O O Hf O O Hf O Hf O O Hf O O O Hf Hf O Hf Hf O O Hf O O O O Hf Hf O Hf Hf Hf O O O O Hf O O O O O O O Hf O Hf Hf O O Hf O O O O Hf Hf Hf O Hf O O O Ge O O O In O Ge O In O O O In Ge O O O O In Ge O", "tags": "1001111011100101110100101010010110101001110001111110100011100001001110101122122121122222211111211212222112122221212111122211111121222121212111221111111111111111111111", "positions_angstrom": [[7.373, 5.916, 13.355], [10.06, 7.42, 6.204], [2.42, 7.739, 7.342], [3.81, 7.896, 9.599], [8.112, 2.753, 11.035], [0.51, 3.543, 9.239], [5.993, 6.219, 9.671], [6.4, 3.985, 6.75], [3.74, 2.276, 12.336], [1.05, 1.21, 14.848], [8.924, 2.215, 16.2], [7.18, 6.887, 5.898], [9.618, 8.591, 7.256], [1.298, 1.612, 13.273], [2.889, 2.609, 8.266], [0.475, 9.671, 9.697], [0.363, 4.016, 10.764], [7.184, 5.11, 9.369], [6.654, 5.325, 5.808], [0.149, 5.595, 11.015], [2.307, 5.9, 5.547], [6.117, 7.909, 5.167], [4.85, 7.047, 10.557], [0.992, 3.598, 6.741], [4.353, 4.072, 9.797], [8.722, 7.001, 5.338], [9.598, 7.952, 10.98], [6.251, 1.048, 8.314], [8.091, 9.01, 7.621], [6.315, 7.094, 13.725], [3.432, 8.661, 8.193], [2.027, 1.072, 10.593], [7.781, 2.508, 15.101], [0.709, 1.144, 8.188], [7.091, 3.936, 10.548], [4.889, 4.062, 7.32], [9.257, 6.416, 10.876], [2.571, 5.163, 8.021], [4.986, 8.916, 5.792], [1.241, 9.274, 12.033], [1.581, 0.235, 9.218], [9.287, 10.337, 11.843], [0.806, 8.001, 5.3], [0.138, 6.085, 6.965], [6.625, 2.439, 6.169], [9.982, 1.23, 15.439], [8.272, 1.681, 9.819], [8.054, 6.147, 11.931], [9.556, 3.322, 11.418], [8.584, 5.924, 9.49], [5.748, 8.48, 13.091], [2.778, 10.134, 8.185], [10.409, 9.317, 11.184], [1.266, 2.675, 8.075], [3.678, 4.028, 8.387], [6.469, 0.862, 6.69], [5.487, 8.234, 11.52], [2.197, 2.026, 11.94], [4.159, 6.097, 11.672], [7.447, 4.266, 7.95], [7.717, 10.283, 6.633], [4.834, 8.659, 7.398], [3.55, 8.438, 5.106], [7.207, 0.499, 9.478], [1.484, 5.181, 6.795], [7.299, 7.582, 7.383], [1.682, 3.54, 11.562], [7.934, 9.598, 9.096], [8.207, 1.764, 17.662], [5.354, 0.035, 5.765], [6.45, 0.152, 10.851], [2.321, 7.546, 5.728], [7.663, 9.391, 18.304], [8.123, 0.805, 20.152], [3.805, 4.232, 23.843], [6.25, 7.727, 23.891], [5.236, 0.645, 19.898], [6.57, 5.975, 22.079], [7.687, 0.727, 22.359], [2.422, 9.205, 18.446], [3.849, 5.972, 21.883], [7.851, 7.643, 20.24], [10.387, 7.648, 19.687], [9.104, 9.474, 21.882], [7.688, 4.226, 22.365], [9.058, 7.727, 23.84], [3.804, 0.728, 23.834], [2.439, 7.724, 22.361], [6.246, 0.722, 23.884], [1.191, 4.017, 17.539], [5.152, 9.34, 18.176], [2.667, 2.561, 18.298], [6.444, 7.627, 18.48], [8.581, 5.767, 14.371], [9.052, 0.729, 23.835], [1.683, 10.248, 15.049], [9.062, 9.383, 19.728], [10.352, 5.975, 23.468], [3.226, 4.195, 20.257], [2.439, 4.226, 22.365], [5.104, 9.473, 23.462], [6.569, 2.477, 22.077], [1.324, 9.476, 22.081], [3.876, 2.399, 16.482], [0.3, 2.256, 18.58], [6.249, 4.222, 23.894], [2.57, 7.74, 20.309], [9.098, 2.48, 21.883], [5.101, 5.973, 23.47], [2.436, 0.727, 22.363], [3.848, 2.483, 21.884], [9.125, 5.938, 19.745], [7.69, 7.724, 22.364], [4.022, 2.345, 19.751], [1.32, 5.974, 22.074], [0.58, 7.951, 17.099], [6.879, 9.643, 13.349], [3.22, 4.349, 16.607], [9.092, 2.501, 19.543], [9.056, 4.232, 23.84], [3.852, 9.472, 21.878], [1.319, 2.475, 22.073], [8.145, 6.377, 18.019], [5.106, 7.746, 20.068], [9.654, 3.594, 16.658], [8.063, 4.16, 20.159], [1.656, 0.677, 18.193], [5.804, 7.695, 16.497], [10.351, 9.474, 23.47], [3.777, 6.072, 19.77], [1.0, 7.723, 23.89], [0.995, 0.727, 23.892], [5.101, 2.475, 23.469], [0.029, 10.243, 18.852], [0.999, 4.223, 23.891], [5.238, 5.859, 18.448], [3.808, 7.726, 23.833], [3.972, 9.432, 19.817], [10.35, 2.476, 23.467], [4.563, 9.326, 16.174], [2.639, 0.75, 20.103], [6.439, 0.596, 18.131], [6.575, 9.474, 22.071], [9.098, 5.977, 21.882], [4.932, 2.745, 14.849], [1.445, 7.0, 15.892], [3.197, 7.427, 16.101], [7.563, 1.969, 12.373], [6.49, 4.821, 16.022], [8.797, 5.488, 16.302], [2.194, 6.137, 18.449], [6.438, 3.564, 14.801], [1.731, 2.251, 15.96], [4.663, 5.865, 16.411], [5.25, 2.42, 18.061], [5.907, 0.284, 16.248], [6.429, 4.506, 13.27], [4.427, 4.098, 11.782], [1.378, 7.745, 18.702], [0.608, 5.475, 16.236], [4.42, 8.957, 13.993], [1.211, 7.234, 14.217], [10.471, 4.699, 19.053], [2.265, 8.847, 13.638], [7.605, 0.206, 12.186], [3.379, 0.435, 16.94]]}, "structure_after_r2SCAN": {"cell_angstrom": [10.5, 10.5, 29.0], "elements": "Si Si O O Si O O Si O Si Si Si O O O O Si Si O O O O Si O O O O O Si O Si O O O O O Si O Si O Si O O O O O O O O O Si O Si Si Si Si O Si O O O O O Si Si O O O O O O Si O O O O O O Hf O O O O O Hf O O Hf O Hf O O Hf O O O Hf Hf O Hf Hf O O Hf O O O O Hf Hf O Hf Hf Hf O O O O Hf O O O O O O O Hf O Hf Hf O O Hf O O O O Hf Hf Hf O Hf O O O Ge O O O In O Ge O In O O O In Ge O O O O In Ge O", "tags": "1001111011100101110100101010010110101001110001111110100011100001001110101122122121122222211111211212222112122221212111122211111121222121212111221111111111111111111111", "positions_angstrom": [[7.733, 5.728, 13.411], [10.06, 7.42, 6.204], [2.42, 7.739, 7.342], [3.873, 7.892, 9.606], [8.132, 2.752, 11.046], [0.558, 3.5, 9.288], [6.057, 6.178, 9.584], [6.4, 3.985, 6.75], [3.971, 2.327, 12.237], [1.607, 0.684, 14.771], [9.526, 1.618, 16.096], [7.18, 6.887, 5.898], [9.618, 8.591, 7.256], [1.761, 1.276, 13.263], [2.889, 2.609, 8.266], [0.602, 9.64, 9.754], [0.446, 3.95, 10.82], [7.246, 5.086, 9.357], [6.654, 5.325, 5.808], [0.324, 5.555, 10.99], [2.307, 5.9, 5.547], [6.117, 7.909, 5.167], [4.964, 7.025, 10.497], [0.992, 3.598, 6.741], [4.278, 4.132, 9.815], [8.722, 7.001, 5.338], [9.613, 7.906, 10.879], [6.251, 1.048, 8.314], [8.091, 9.01, 7.621], [6.653, 6.913, 13.653], [3.432, 8.661, 8.193], [2.197, 1.025, 10.566], [8.484, 1.947, 14.901], [0.709, 1.144, 8.188], [7.045, 3.911, 10.571], [4.889, 4.062, 7.32], [9.413, 6.338, 10.839], [2.571, 5.163, 8.021], [4.986, 8.916, 5.792], [1.198, 9.0, 12.183], [1.627, 0.25, 9.216], [9.402, 10.33, 11.783], [0.806, 8.001, 5.3], [0.138, 6.085, 6.965], [6.625, 2.439, 6.169], [10.581, 0.625, 15.391], [8.28, 1.692, 9.829], [8.311, 5.966, 11.949], [9.547, 3.37, 11.418], [8.682, 5.811, 9.494], [6.055, 8.266, 12.981], [2.778, 10.134, 8.185], [10.487, 9.222, 11.196], [1.266, 2.675, 8.075], [3.678, 4.028, 8.387], [6.469, 0.862, 6.69], [5.769, 8.144, 11.404], [2.434, 1.951, 11.918], [4.358, 6.094, 11.686], [7.447, 4.266, 7.95], [7.717, 10.283, 6.633], [4.834, 8.659, 7.398], [3.55, 8.438, 5.106], [7.212, 0.506, 9.477], [1.484, 5.181, 6.795], [7.299, 7.582, 7.383], [1.658, 3.37, 11.691], [7.936, 9.607, 9.096], [8.854, 1.096, 17.539], [5.354, 0.035, 5.765], [6.494, 0.179, 10.879], [2.321, 7.546, 5.728], [8.423, 8.659, 18.218], [9.0, 0.062, 20.065], [4.664, 3.473, 23.747], [7.11, 6.967, 23.795], [6.036, -0.088, 19.777], [7.429, 5.215, 21.983], [8.546, -0.033, 22.263], [3.239, 8.436, 18.3], [4.708, 5.212, 21.787], [8.665, 6.898, 20.151], [11.187, 6.877, 19.569], [9.963, 8.715, 21.786], [8.547, 3.466, 22.269], [9.917, 6.967, 23.744], [4.663, -0.032, 23.738], [3.298, 6.964, 22.264], [7.105, -0.038, 23.788], [1.932, 3.286, 17.39], [5.889, 8.61, 18.065], [3.404, 1.814, 18.192], [7.22, 6.896, 18.38], [8.972, 5.656, 14.4], [9.911, -0.031, 23.739], [2.212, 9.717, 14.909], [9.849, 8.637, 19.623], [11.211, 5.215, 23.372], [4.029, 3.436, 20.161], [3.298, 3.466, 22.269], [5.963, 8.713, 23.366], [7.428, 1.717, 21.98], [2.183, 8.716, 21.985], [4.592, 1.672, 16.325], [1.013, 1.472, 18.376], [7.108, 3.462, 23.798], [3.377, 7.001, 20.208], [9.957, 1.72, 21.786], [5.96, 5.214, 23.374], [3.295, -0.033, 22.267], [4.708, 1.723, 21.788], [9.915, 5.183, 19.636], [8.549, 6.965, 22.268], [4.79, 1.591, 19.617], [2.179, 5.214, 21.978], [1.367, 7.207, 16.973], [7.125, 9.475, 13.267], [3.966, 3.604, 16.496], [9.864, 1.789, 19.409], [9.915, 3.473, 23.744], [4.711, 8.713, 21.782], [2.178, 1.716, 21.977], [8.91, 5.642, 17.934], [5.906, 7.005, 19.961], [10.278, 2.973, 16.592], [8.835, 3.421, 20.083], [2.407, -0.072, 18.052], [6.522, 6.942, 16.436], [11.21, 8.714, 23.374], [4.561, 5.316, 19.672], [1.86, 6.963, 23.794], [1.854, -0.033, 23.796], [5.96, 1.715, 23.373], [0.846, 9.432, 18.747], [1.858, 3.463, 23.795], [6.016, 5.086, 18.372], [4.667, 6.966, 23.737], [4.759, 8.687, 19.716], [11.209, 1.716, 23.371], [5.21, 8.557, 16.079], [3.438, -0.012, 19.981], [7.162, -0.166, 17.959], [7.434, 8.714, 21.975], [9.957, 5.217, 21.786], [5.65, 2.047, 14.695], [2.196, 6.273, 15.727], [3.949, 6.636, 15.957], [7.63, 1.93, 12.403], [7.225, 4.05, 15.957], [9.445, 4.823, 16.131], [2.965, 5.378, 18.359], [7.094, 2.966, 14.564], [2.382, 1.626, 15.904], [5.414, 5.104, 16.346], [5.957, 1.637, 17.887], [6.61, -0.521, 16.106], [6.807, 4.304, 13.349], [4.801, 4.093, 11.719], [2.165, 6.998, 18.572], [1.362, 4.741, 16.067], [4.741, 8.6, 13.928], [1.885, 6.601, 14.076], [11.23, 3.889, 18.976], [2.596, 8.361, 13.433], [7.724, 0.142, 12.15], [4.056, -0.299, 16.75]]}, "run_times": ["melt and quench of 2 cells with the learned potential PET-MAD, 64 runs (166 atoms): 2,093 to 8,731 s each on 4 vCPUs (AMD EPYC, Intel Xeon).", "r²SCAN relaxation, 128 runs (166 atoms): 123 to 1,197 s each on 16 vCPUs (AMD EPYC, Intel Xeon).", "HSE06 single point, 4 runs (166 atoms): 577 to 977 s each on 16 vCPUs (AMD EPYC, Intel Xeon)."]}